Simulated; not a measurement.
{"formula": "Sc2FeRu3", "space_group": "R-3m", "property": "magnetic ground state among collinear orders", "method": {"name": "r²SCAN", "program": "dft", "known_error": "On metals of V to Ni other than oxides and halides in our tests, it told rightly whether a magnet has a net moment or is an antiferromagnet in 82 of 96, made strong magnets' net moments 14% too large on average, and gave moments to 13 of 22 that have no magnetic order. Its competing phases and elements may have used any of our builds. Put on one zero, their energies agreed within 0.13 meV per atom in nine of ten, but about one magnetic run in fifty ended in another state."}, "notes": ["The moments are spins alone, and a site's is that within a sphere whose radius is about 0.4 of its atom's shortest bond.", "Moments that are too large can reverse the polarisation's sign, as they do in iron.", "r²SCAN puts the magnetic metals Cr, Fe and Co too low in energy beside many of their compounds, so one that has been made can seem unstable, most of all where that element is among its competing phases.", "In our tests r²SCAN made most magnetic metals' net moments too large, a few by over half. A weak moment can be several times too large, and even a large one may not be real."], "caution": "Some of these results are doubtful; see the notes after them.", "values": {"magnetic_order": "ferromagnetic", "kind_of_order_is_decided_in_this_method": true, "net_moment_μB_per_formula_unit": 2.13, "magnetisation_T": 0.26, "site_moments_μB": {"Sc": -0.18, "Fe": 2.7, "Ru": 0.06}, "spin_polarisation_at_fermi_level_percent": -23, "list_of_orders": [{"order": "parallel spins", "energy_meV_per_magnetic_atom": 0}, {"order": "spins opposed in 1/6 of the Fe–Fe pairs at 5.03 Å", "energy_meV_per_magnetic_atom": 41}, {"order": "spins opposed in 1/3 of the Fe–Fe pairs at 5.03 Å", "energy_meV_per_magnetic_atom": 89}, {"order": "spins opposed in 2/3 of the Fe–Fe pairs at 5.03 Å", "energy_meV_per_magnetic_atom": 166}, {"order": "spins opposed in all of the Fe–Fe pairs at 5.03 Å", "energy_meV_per_magnetic_atom": 274}]}, "structure": {"cell": {"a": 5.208, "c": 12.104}, "sites": [["Sc", "6c", 0, 0, 0.3749], ["Fe", "3a", 0, 0, 0], ["Ru", "9d", 0.5, 0, 0.5]], "relaxed_in": "r²SCAN", "starting_structure": "a calculated one from the Alexandria database"}, "ground_state": {"method": "r²SCAN", "program": "dft", "energy_above_hull_meV_per_atom": 24}, "notes_on_the_results": {"notes": ["By their coarse meshes of k-points, the list's energies can be several meV off.", "The polarisation is averaged over about 0.1 eV, and is negative since it favours the minority spin.", "This is the lowest state found from six collinear starts. The list's distances and energies, per Fe, are from rougher runs with fewer k-points, on the structure relaxed from parallel spins. With the two compared states relaxed and with the full k-points, the best other state of short period (spins opposed in 1/3 of the pairs at 5.03 Å) lies 90 meV per Fe higher. An order that turns over less often, as with two layers up and two down, or unevenly, as with one spin in four, lies closer to parallel spins, at +43 meV per Fe with the full k-points, but isn't counted as the best other state. The list leaves out the state without moments, which lies at +910."]}}